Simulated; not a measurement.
{"formula": "CaCoF4", "space_group": "I4/mcm", "property": "magnetic ground state among collinear orders", "method": {"name": "r²SCAN+U (U = 2.3 eV on Co)", "program": "dft", "known_error": "On oxides and halides with a U in our tests, it told rightly whether a magnet has a net moment or is an antiferromagnet in 158 of 184, missed measured ordered moments by 0.3 μB on average, and gave an order to 10 of 11 that really have none. Its competing phases and elements may have used any of our builds. Put on one zero, their energies agreed within 0.13 meV per atom in nine of ten, but about one magnetic run in fifty ended in another state."}, "notes": ["The moments are spins alone, and a site's is that within a sphere whose radius is about 0.4 of its atom's shortest bond.", "In our tests on five chlorides and bromides, the gap in r²SCAN with a U was up to 1.5 eV too narrow. We have tested no fluoride, whose gap may be several eV too narrow."], "caution": "Some of these results are doubtful; see the notes after them.", "structure": {"cell": {"a": 5.312, "c": 10.499}, "sites": [["Ca", "4a", 0, 0, 0.25], ["Co", "4d", 0, 0.5, 0], ["F", "16l", 0.2037, 0.7037, 0.1232]], "relaxed_in": "r²SCAN+U (U = 2.3 eV on Co)", "starting_structure": "a calculated one from the Alexandria database"}, "values": {"magnetic_order": "antiferromagnetic", "kind_of_order_is_decided_in_this_method": true, "net_moment_μB_per_formula_unit": 0.0, "site_moments_μB": {"Co": [2.63, -2.63]}, "list_of_orders": [{"order": "spins opposed in all of the Co–Co pairs at 3.76 Å and none at 5.25 Å", "energy_meV_per_magnetic_atom": -1.4}, {"order": "the ground state's order (spins opposed in all of the Co–Co pairs at 3.76 Å and all at 5.25 Å)", "energy_meV_per_magnetic_atom": -1.3}, {"order": "spins opposed in half of the Co–Co pairs at 3.76 Å and all at 5.25 Å", "energy_meV_per_magnetic_atom": -0.8}, {"order": "spins opposed in half of the Co–Co pairs at 3.76 Å and none at 5.25 Å", "energy_meV_per_magnetic_atom": -0.8}, {"order": "parallel spins", "energy_meV_per_magnetic_atom": 0}]}, "ground_state": {"method": "r²SCAN+U", "program": "dft", "energy_above_hull_meV_per_atom": 46}, "notes_on_the_results": {"notes": ["By their coarse meshes of k-points, the list's energies can be several meV off.", "In a separate calculation of its elastic constants at 0 K, a strain lowered the structure's energy, so it came out mechanically unstable. These values are for it undistorted.", "Another structure of this formula, one from Alexandria in space group I4_1/a, lies 21 meV per atom below the crystal.", "Spins are opposed in all of the Co–Co pairs at 3.76 Å and in all at 5.25 Å. The spins form alternating (101) layers, 2.4 Å apart.", "This is the lowest state found from eight collinear starts. The list's distances and energies, per Co, are from rougher runs with fewer k-points, on the structure relaxed from parallel spins. With the full k-points, and relaxed only where that promised a gain, this state lies 1.3 meV per Co below parallel spins. Relaxing this order promised next to no gain, so its structure is the one to which the parallel start relaxed. The order that is lowest in the list has no final run to set against this one, so the pattern of the opposed spins is in doubt. The list leaves out further states, from −0.8 up.", "The electrons with a U may settle in several states, and this is the lowest that a search found in this cell."]}}